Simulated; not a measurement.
{"formula": "Sb5O7I", "space_group": "P2_1/c", "property": "the band gap in the modified Becke–Johnson potential, a semilocal stand-in for a hybrid", "method": {"name": "the mBJ potential, starting from the crystal as relaxed in r²SCAN+rVV10", "program": "VASP 6.6.1", "run_in": "mBJ", "in_general": "Tran and Blaha's potential (2009) is made for gaps. It is self-consistent on the ground state's structure and magnetic order, without spin–orbit coupling. In our tests against measured gaps, it erred by 0.2 eV without bias for 29 common s–p semiconductors, where r²SCAN was 0.55 too low. mBJ averaged 0.7 too low for wide-gap insulators, 0.4 for empty d shells and 1.3 for copper(I). Open d shells can be far off. VASP gives the potential and its levels, and our own scripts find the band edges.", "caveats": ["The authors of mBJ fitted its two parameters to the measured band gaps of 23 solids, and this crystal may have been among them."]}, "structure": {"cell": {"a": 6.77, "b": 12.652, "c": 13.475, "beta": 121.19}, "sites": [["Sb", "4e", 0.0424, 0.2363, 0.0963], ["Sb", "4e", 0.3268, 0.241, 0.4332], ["Sb", "4e", 0.3263, 0.5506, 0.0814], ["Sb", "4e", 0.3308, 0.548, 0.5721], ["Sb", "4e", 0.3441, 0.7438, 0.2581], ["O", "4e", 0.0189, 0.6116, 0.5025], ["O", "4e", 0.102, 0.6709, 0.0418], ["O", "4e", 0.3383, 0.2479, 0.5869], ["O", "4e", 0.3964, 0.6681, 0.4948], ["O", "4e", 0.4578, 0.633, 0.7147], ["O", "4e", 0.4754, 0.6164, 0.004], ["O", "4e", 0.4804, 0.1383, 0.2766], ["I", "4e", 0.0318, 0.0051, 0.7446]], "relaxed_in": "r²SCAN+rVV10", "starting_structure": "a measured one from the Crystallography Open Database"}, "values": {"band_gap_in_mBJ_in_eV": 3.4, "excess_of_the_least_direct_gap_over_the_band_gap_in_mBJ_in_eV": 0}, "notes_on_the_results": {"notes": ["Band gap in mBJ, by VASP, on the structure that r²SCAN+rVV10 gave: 3.40 eV, direct, at Γ.", "The potential's strength c, which follows from the cell's mean of |∇ρ|/ρ, is 1.31. Becke and Johnson's own potential has c = 1.", "Band gap in r²SCAN+rVV10 itself, by our DFT code in the ground state: 2.98 eV, direct, at Γ."]}, "run_times": {"this_calculation": ["VASP, mBJ ground state and band-edge search (52 atoms, 12 k-points): 65 min on 16 vCPUs (AMD EPYC)."]}}